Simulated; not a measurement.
{"formula": "LiNiPO4", "space_group": "Pnma", "property": "magnetic ground state among collinear orders", "method": {"name": "r²SCAN+U (U = 2.4 eV on Ni)", "program": "dft", "known_error": "On oxides and halides with a U in our tests, it told rightly whether a magnet has a net moment or is an antiferromagnet in 158 of 184, missed measured ordered moments by 0.3 μB on average, and gave an order to 10 of 11 that really have none. Its competing phases and elements may have used any of our builds. Put on one zero, their energies agreed within 0.13 meV per atom in nine of ten, but about one magnetic run in fifty ended in another state."}, "notes": ["The moments are spins alone, and a site's is that within a sphere whose radius is about 0.4 of its atom's shortest bond.", "In our tests on oxides of divalent Mn or Ni, the gap in r²SCAN with a U was mostly too narrow, by up to 1.8 eV."], "caution": "Some of these results are doubtful; see the notes after them.", "values": {"magnetic_order": "antiferromagnetic", "kind_of_order_is_decided_in_this_method": true, "net_moment_μB_per_formula_unit": 0.0, "site_moments_μB": {"Ni": [1.73, -1.73]}, "list_of_orders": [{"order": "the ground state's order (spins opposed in all of the Ni–Ni pairs at 3.78 Å, none at 4.68 Å and none at 5.47 Å)", "energy_meV_per_magnetic_atom": -8.1}, {"order": "spins opposed in half of the Ni–Ni pairs at 3.78 Å, none at 4.68 Å and none at 5.47 Å", "energy_meV_per_magnetic_atom": -6.5}, {"order": "spins opposed in half of the Ni–Ni pairs at 3.78 Å, none at 4.68 Å and half at 5.47 Å", "energy_meV_per_magnetic_atom": -6.3}, {"order": "spins opposed in half of the Ni–Ni pairs at 3.78 Å, all at 4.68 Å and all at 5.47 Å", "energy_meV_per_magnetic_atom": -6.3}, {"order": "parallel spins", "energy_meV_per_magnetic_atom": 0}]}, "structure": {"cell": {"a": 10.036, "b": 5.852, "c": 4.676}, "sites": [["Li", "4a", 0, 0, 0], ["Ni", "4c", 0.2253, 0.25, 0.4828], ["P", "4c", 0.4065, 0.25, 0.917], ["O", "4c", 0.0496, 0.25, 0.703], ["O", "4c", 0.4017, 0.25, 0.2424], ["O", "8d", 0.165, 0.5417, 0.2758]], "relaxed_in": "r²SCAN+U (U = 2.4 eV on Ni)", "starting_structure": "a measured one from the Crystallography Open Database"}, "measured": ["The measured magnetic order is antiferromagnetic, at 5 K, by neutron diffraction, on a single crystal (Jensen et al., arXiv:0901.2238, 2009).", "The measured ordered moment of its Ni atoms is 2.2 ± 0.2 μB, at 5 K, by neutron diffraction, on a single crystal (Jensen et al., arXiv:0901.2238, 2009).", "A real order can be non-collinear, or repeat over a longer distance than any of the few arrangements that are calculated.", "An ordered moment that is measured by neutrons includes the orbital part, and in an antiferromagnet is lowered by zero-point fluctuations of the spins, while a calculated one is the spin within a sphere."], "ground_state": {"method": "r²SCAN+U", "program": "dft", "energy_above_hull_meV_per_atom": 0}, "notes_on_the_results": {"notes": ["By their coarse meshes of k-points, the list's energies can be several meV off.", "Spins are opposed in all of the Ni–Ni pairs at 3.78 Å and in none at 4.68 Å. The spins form alternating (010) layers, 2.9 Å apart.", "This is the lowest state found from 15 collinear starts. The list's distances and energies, per Ni, are from rougher runs with fewer k-points, on the structure relaxed from parallel spins. With the full k-points, and relaxed only where that promised a gain, this state lies 8.1 meV per Ni below parallel spins. Relaxing this order promised next to no gain, so its structure is the one to which the parallel start relaxed. The list leaves out further states, from −6.1 up."]}}